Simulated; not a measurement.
{"formula": "Rb2EuP2O7", "space_group": "C2/c", "property": "band gap", "method": {"name": "HSE06, without phonons or spin–orbit coupling", "program": "our DFT code", "known_error": "In our tests on three rock-salt chalcogenides of divalent europium, HSE06's gap was 1 to 1.5 eV narrower than the measured one, and we have no test on its other compounds."}, "notes": ["The least direct gap is taken within one spin.", "With divalent europium this gap depends on the code: VASP's is usually about 0.3 eV narrower than our DFT code's.", "HSE06 with spin–orbit coupling isn't set up here for magnets.", "Coordinates of k are in the reciprocal axes of the conventional cell.", "The remaining notes are on the crystal's structure and ground state.", "r²SCAN can make the volume of a compound of divalent Eu 5% too small.", "r²SCAN puts europium's filled 4f states too high, so the real gap may be much wider than r²SCAN's.", "r²SCAN can choose the wrong magnetic order, or give one to a crystal that really has none."], "caution": "The crystal's structure or ground state is in some doubt; see the notes after the results.", "structure": {"cell": {"a": 10.293, "b": 5.885, "c": 13.464, "beta": 107.07}, "sites": [["Rb", "8f", 0.1488, 0.2186, 0.6662], ["Eu", "4c", 0.25, 0.25, 0], ["P", "8f", 0.0269, 0.274, 0.3649], ["O", "4e", 0, 0.157, 0.25], ["O", "8f", 0.1009, 0.4973, 0.3642], ["O", "8f", 0.1148, 0.3055, 0.1233], ["O", "8f", 0.1106, 0.0941, 0.436]], "relaxed_in": "r²SCAN", "starting_structure": "a guess, made by putting other elements into another crystal's structure, and relaxing or resizing it with learned potentials"}, "values": {"band_gap_eV": 2.58, "gap_type": "indirect, but nearly direct", "valence_top_at": "zone-boundary point k = (0.5, 0.5, −0.5)", "conduction_bottom_at": "Γ", "least_direct_gap_eV": 2.59, "least_direct_gap_at": "Γ", "band_gap_with_spin_orbit_eV": null}, "ground_state": {"method": "r²SCAN", "program": "our DFT code", "energy_above_hull_meV_per_atom": 0, "band_gap_eV": 0.43, "magnetic_order": "ferromagnetic", "kind_of_order_is_decided_in_this_method": false}, "notes_on_the_results": {"notes": ["Both edges belong to the majority spin.", "The remaining notes are on the crystal's structure and ground state.", "The magnetic order is undecided, since the lowest states are too close to rank with confidence.", "The gap depends on the order: in r²SCAN and on the same k-points, another state, with opposed spins and no net moment, has a gap that is 0.06 eV wider."]}, "run_times": {"this_property": ["Our DFT code, HSE06 single point with band energies (24 atoms, 24 k-points, bands at 3 k-points, spin-polarised): 47 s on 16 vCPUs (Intel Xeon)."]}}